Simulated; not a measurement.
{"formula": "Cu2InGaS4", "space_group": "I-4", "property": "band gap's change with temperature", "method": {"name": "the non-adiabatic theory of Allen, Heine and Cardona, with r²SCAN's electrons and harmonic phonons from displaced atoms in a supercell, and a learned potential's thermal expansion", "program": "VASP 6.6.1, with our DFT code for the Born charges, the electronic permittivity and the expansion's effect on the gap; UPET 0.3.1 for the learned potentials; phonopy 4.13.0 to test the phonons; and our own scripts for the force constants, the longest polar waves, Fröhlich's estimate and the expansion", "known_error": "In our tests on tetrahedral group IV, III–V and II–VI semiconductors, 12 slopes near 300 K were typically 12% off measurement, mostly too gentle, and 15 zero-point shifts 40% off (most against the values in Miglio et al., arXiv:2011.12765), mostly too large in size, but other crystals may err far more: in LiH the method missed nearly all of the gap's measured fall from 0 to 300 K."}, "notes": ["Each shift, and each change of the cell, is from the static crystal, whose atoms are at rest. A band edge's shift is positive upward in energy. The edges' wave vectors are the ground state's, and a real or warm crystal may order its valleys otherwise. Excitons, spin–orbit coupling and the phonons' anharmonicity are left out.", "The thermal expansion is by the quasi-harmonic approximation to first order, in the learned potential PET-OMAD, on a structure that the potential relaxed and DFT didn't. Its strains are put on the cell that is given, and DFT gives their effect on the gap.", "Such potentials' expansions are typically 10 to 20% off measurement, and sometimes far more, and they often err on which axis expands more.", "The phonons were calculated in one supercell, of 64 atoms and with one wave vector for its electrons, and interpolated to a mesh of 16×16×16, with a correction for longer polar waves.", "The interpolation has the atoms' dipoles but not their quadrupoles, which overstates the piezoelectric coupling to sound, and can steepen the gap's fall by a few hundredths of a meV/K.", "The real gap of some compounds of Cu widens with warming. If this is such a crystal, even the slope's sign may be wrong. After our tests, and with our DFT code, this method gave PbTe +0.03 meV/K in all and −0.08 at a fixed lattice, against a measured +0.3 to +0.5 (quoted in arXiv:1809.02643).", "Fröhlich's binding, αħω, is what the field of the polar phonons alone would give a carrier at its band edge, and is only for comparison. Its mass is the square of the mean of √m over directions and over the edge's bands, a polar phonon's energy from the edge.", "The gap at 300 K is the ground state's gap plus the shift, so it has that gap's error.", "The remaining notes are on the crystal's structure and ground state.", "r²SCAN puts Cu's and Ag's filled d levels too high, so such a compound's gap is typically 0.6 to 1.1 eV too narrow, and can close."], "values": {"slope_at_300_K_meV_per_K": -0.25, "zero_point_shift_meV": -79, "shift_at_300_K_meV": -118, "change_from_0_to_300_K_meV": -39, "band_gap_at_300_K_in_r²SCAN_eV": 0.68, "by_vibrations_at_a_fixed_lattice": {"slope_at_300_K_meV_per_K": -0.13, "zero_point_shift_meV": -51, "shift_at_300_K_meV": -72}, "by_thermal_expansion": {"slope_at_300_K_meV_per_K": -0.11, "zero_point_shift_meV": -27, "shift_at_300_K_meV": -46}, "valence_edge_at_a_fixed_lattice": {"at": "Γ", "slope_at_300_K_meV_per_K": 0.0, "zero_point_shift_meV": 20, "shift_at_300_K_meV": 15}, "conduction_edge_at_a_fixed_lattice": {"at": "Γ", "slope_at_300_K_meV_per_K": -0.13, "zero_point_shift_meV": -31, "shift_at_300_K_meV": -57}, "frohlich_coupling": {"hole": 0.65, "electron": 0.23}, "frohlich_binding_meV": {"hole": 24, "electron": 9}, "frohlich_mass_m_e": {"hole": 1.1, "electron": 0.14}, "mean_electronic_permittivity": 7.9, "mean_static_permittivity": 10.6, "mean_polar_phonon_meV": 37, "mean_phonon_meV": 25, "rms_displacement_along_one_axis_pm": {"S": {"0 K": 5.0, "300 K": 9.2}, "Cu": {"0 K": 5.4, "300 K": 12.5}, "Ga": {"0 K": 4.3, "300 K": 9.2}, "In": {"0 K": 4.1, "300 K": 9.9}}, "volume_change_in_a_learned_potential_percent": {"0 K": 0.62, "300 K": 1.04}, "axes_change_at_300_K_in_a_learned_potential_percent": {"a": 0.39, "c": 0.26}}, "structure": {"cell": {"a": 5.416, "c": 10.839}, "sites": [["Cu", "2a", 0, 0, 0], ["Cu", "2c", 0, 0.5, 0.25], ["In", "2b", 0, 0, 0.5], ["Ga", "2d", 0, 0.5, 0.75], ["S", "8g", 0.2342, 0.2363, 0.8685]], "relaxed_in": "r²SCAN", "starting_structure": "a calculated one from the Open Quantum Materials Database"}, "ground_state": {"method": "r²SCAN", "program": "our DFT code", "energy_above_hull_meV_per_atom": 4, "band_gap_eV": 0.79, "magnetic_order": "none"}, "notes_on_the_results": {"notes": ["A second learned potential, PET-MAD, gives its own expansion, likewise of a structure that it relaxed, which moves the gap by −23 meV at 0 K and −38 meV at 300 K, with a slope of −0.094 meV/K.", "Halving that mesh moves the shifts at 0 and 300 K by 7 and 3 meV, and the slope by 0.02 meV/K.", "In VASP's runs for the vibrations, the gap between the wave vectors of the ground state's edges is 0.81 eV before any shift."]}, "run_times": {"this_property": ["Our DFT code, r²SCAN single point (8 atoms, 245 k-points): 14 s on 4 vCPUs (AMD EPYC).", "Our DFT code, r²SCAN DFPT permittivity and Born charges with their ground state (8 atoms, 245 k-points, further k-points of its own for the field's response): 41 s on 16 vCPUs (AMD EPYC).", "The learned potential PET-OMAD, relaxation, and quasi-harmonic phonons in supercells (8-atom unit cell): 87 s on 4 vCPUs (AMD EPYC).", "Our DFT code, r²SCAN single point, 7 runs (8 atoms, 245 k-points): 13 to 19 s each on 4 vCPUs (AMD EPYC), summing to 1.9 min.", "Our DFT code, r²SCAN single point with band energies, 7 runs (8 atoms, 128 k-points, bands at 24 k-points): 14 to 15 s each on 4 vCPUs (AMD EPYC), summing to 1.7 min.", "The learned potential PET-MAD, relaxation, and quasi-harmonic phonons in supercells (8-atom unit cell): 2.1 min on 4 vCPUs (AMD EPYC)."]}}